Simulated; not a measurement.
{"formula": "BaAu2Ga5", "space_group": "C2/m", "property": "Mössbauer parameters", "of": {"nucleus": "197Au"}, "method": {"name": "r²SCAN", "program": "dft", "known_error": "Those of linear gold(I) were 11 to 38% too small, and those of square-planar gold(III) up to 1.9 mm/s off, most of all where the measured one is near zero."}, "notes": ["Spin–orbit coupling is left out, which can move the gradients at and beside Au. In our tests it moved some heavy elements' by next to nothing, and Bi's in Bi₂Se₃ by over half.", "The line was fitted to shifts from −1.47 to +2.45 mm/s, so one outside that range may be further off."], "structure": {"cell": {"a": 11.099, "b": 7.268, "c": 4.454, "beta": 111.77}, "sites": [["Ba", "2a", 0, 0, 0], ["Au", "4i", 0.2577, 0, 0.7306], ["Ga", "2b", 0, 0.5, 0], ["Ga", "8j", 0.1389, 0.3138, 0.6516]], "relaxed_in": "r²SCAN", "starting_structure": "a calculated one from the Alexandria database"}, "values": {"sites": {"Au": {"isomer_shift_mm_per_s": null, "quadrupole_splitting_mm_per_s": 0.86, "Vzz_1e21_V_per_m2": 8.07, "asymmetry": 0.06, "Vzz_axis": "at 66° to its shortest bond (to Ga)"}}}, "ground_state": {"method": "r²SCAN", "program": "dft", "energy_above_hull_meV_per_atom": 51, "magnetic_order": "none"}, "notes_on_the_results": {"notes": ["The parameters are for atoms at rest. Velocities are for the γ ray of 77.3 keV. The splitting has the sign of eQVzz, for the ground level's tabulated quadrupole moment Q of +547 mb (Stone, IAEA, INDC(NDS)-0833, 2021).", "At Au the isomer shift comes out as +3.91 mm/s.", "By Löwdin's projections in the DFT code, Au's d orbitals hold 9.54 electrons, and dxy + dx²−y² − (dxz + dyz)/2 − dz² is −0.02, with z along the axis of Vzz. These counts move charge from anions to cations, so they compare only between sites with like neighbours, and to about 0.03 electron. A positive imbalance makes Vzz more positive, but uneven p orbitals, which aren't counted, often outweigh it.", "The isomer shift is against a source in Pt, from the density at the nucleus by a straight line that is fitted to the measured shifts of 12 sites. It misses those by nearly a fifth of their range, so the shift isn't given as a value."]}, "run_times": {"this_property": ["r²SCAN single point with electric field gradients (8 atoms, 2,592 k-points): 70 s on 16 vCPUs (Intel Xeon).", "r²SCAN single point with electric field gradients on a coarser k-mesh as a check (8 atoms, 1,152 k-points): 36 s on 4 vCPUs (Intel Xeon).", "r²SCAN single point (8 atoms, 576 k-points): 15 s on 16 vCPUs (AMD EPYC).", "Together these used 25 vCPU-minutes."]}}